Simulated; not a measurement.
{"formula": "La3FeIn3Ge2", "space_group": "P-62m", "property": "plasma frequency and Fermi velocity", "method": {"name": "r²SCAN", "program": "The DFT code and BoltzTraP2 26.3.1", "known_error": "In our tests on 28 metals, its plasma frequencies missed the measured ones by 13% in the median and were mostly too high, most of all in the magnets Fe and FeSn, at 1.7 and 2.6 times the measured."}, "notes": ["BoltzTraP2 interpolated the bands from 206 irreducible k-points. The sums over the Fermi surface are at 300 K, without spin–orbit coupling. The plasma frequency is Drude's, unscreened. All electrons are taken to have one mean free path λ, which isn't calculated. Correlations that make electrons heavier are left out.", "These are the figures of the magnetic order that is given, and can change much with that order.", "The remaining notes are on the crystal's structure and ground state.", "r²SCAN puts the magnetic metals Cr, Fe and Co too low in energy beside many of their compounds, so one that has been made can seem unstable, most of all where that element is among its competing phases.", "r²SCAN can give a metal moments that are too large, or that the real one lacks, and can choose the wrong order."], "caution": "The crystal's structure or ground state is in some doubt; see the notes after the results.", "structure": {"cell": {"a": 7.591, "c": 4.469}, "sites": [["La", "3f", 0.4045, 0, 0], ["Fe", "1a", 0, 0, 0], ["In", "3g", 0.765, 0, 0.5], ["Ge", "2d", "1/3", "2/3", 0.5]], "relaxed_in": "r²SCAN", "starting_structure": "a calculated one from the Alexandria database"}, "values": {"plasma_frequency_eV": 1.63, "rms_fermi_velocity_1e5_m_per_s": 2.54, "resistivity_times_mean_free_path_1e-16_ohm_m2": 48.7, "lowest_plasma_frequency_eV": 1.49, "highest_plasma_frequency_eV": 1.87, "resistivity_times_mean_free_path_along_best_axis_1e-16_ohm_m2": 37.0, "resistivity_times_mean_free_path_along_worst_axis_1e-16_ohm_m2": 58.0}, "ground_state": {"method": "r²SCAN", "program": "dft", "energy_above_hull_meV_per_atom": 66, "magnetic_order": "antiferromagnetic"}, "notes_on_the_results": {"notes": ["The plasma frequency is 1.49 eV in the ab plane and 1.87 along c, with a root mean square of 1.63. On their own k-mesh, these sums have 0.39 states per eV and atom at the Fermi level.", "The resistivity times λ is 58.0 × 10⁻¹⁶ Ω m² in the ab plane and 37.0 along c, with a harmonic mean of 48.7.", "The remaining notes are on the crystal's structure and ground state.", "In its magnetic order, a distortion shifts atoms by up to 0.02 Å, which is averaged out in the structure that is given."]}, "run_times": {"this_property": ["r²SCAN single point with band energies, 5 runs (18 atoms, 240 k-points, spin-polarised): from 60 s (bands at 38 k-points) to 8.2 min (bands at 320 k-points) on 16 vCPUs, summing to 21 min.", "BoltzTraP2, band interpolation and Boltzmann transport, 3 runs (18 atoms, 14 bands): from 4 s (38 irreducible k-points) to 4 s (206 irreducible k-points) on 4 vCPUs (AMD EPYC), summing to 12 s.", "Together these used 5.6 vCPU-hours."]}}